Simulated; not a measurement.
{"formula": "RbLa3F10", "space_group": "Fm-3m", "property": "relaxed structure and formation energy", "method": {"name": "r²SCAN", "program": "dft", "known_error": "On oxides and halides in our tests, it missed measured formation enthalpies by 0.07 eV per atom and volumes by 1% on average. Its competing phases and elements may have used any of our builds. Put on one zero, their energies agreed within 0.13 meV per atom in nine of ten, but about one magnetic run in fifty ended in another state."}, "notes": ["A learned potential took the relaxation's first steps, and DFT finished it. No distortion of lower symmetry was looked for, except any that an order of spins or orbitals brings, so the crystal may be unstable against one.", "The hull is built from a list of measured and predicted phases of these elements, in the same method. Most of those were relaxed by a learned potential and then loosely by DFT, which in a few left the potential's cell as it was.", "A label such as F1 counts that element's sites, in the structure's order.", "The formation energy is relative to bcc Rb, double hcp La and F₂ molecules.", "Our list of phases has no other structure of this formula, so none was compared.", "The gap of a halide in r²SCAN is typically 25 to 35% too narrow, by our tests."], "values": {"formation_energy_eV_per_atom": -4.263, "energy_above_hull_meV_per_atom": 30, "cohesive_energy_eV_per_atom": 5.79, "band_gap_eV": 7.11, "gap_is_direct": false, "least_direct_gap_eV": 7.13, "density_g_per_cm3": 4.89, "volume_Å3_per_atom": 16.77, "magnetic_order": "none", "dimensions_of_bonding": 3, "is_polar": false, "nearest_neighbours_Å": {"La–F": 2.35, "Rb–F": 2.96}, "neighbours": {"Rb": "16 F (4 at 2.96 and 12 at 3.42 Å)", "La": "8 F (4 at 2.35 and 4 at 2.51 Å) [LaF₈ square antiprism]", "F1": "3 La at 2.51 Å and 1 Rb at 2.96 Å", "F2": "2 La at 2.35 Å (149° apart) and 2 Rb at 3.42 Å"}, "lowest_mixture_of_other_formulas": [{"formula": "LaF3", "space_group": "P-3c1", "share_of_atoms": 0.571, "formation_energy_eV_per_atom": -4.508, "structure_is_from": "the Materials Project"}, {"formula": "RbLaF4", "space_group": "Pnma", "share_of_atoms": 0.429, "formation_energy_eV_per_atom": -4.007, "structure_is_from": "the Materials Project"}], "energy_above_that_mixture_meV_per_atom": 30}, "structure": {"cell": {"a": 12.339}, "sites": [["Rb", "8c", 0.25, 0.25, 0.25], ["La", "24e", 0.2602, 0, 0], ["F", "32f", 0.3884, 0.3884, 0.3884], ["F", "48h", 0, 0.1658, 0.1658]], "relaxed_in": "r²SCAN", "before_relaxation": {"source": "a calculated one from the Alexandria database", "space_group": "Fm-3m", "cell": {"a": 12.42}, "sites": [["Rb", "8c", 0.25, 0.25, 0.25], ["La", "24e", 0.2598, 0, 0], ["F", "32f", 0.3885, 0.3885, 0.3885], ["F", "48h", 0, 0.1644, 0.1644]]}}, "notes_on_the_results": {"notes": ["Through its 8 F, La shares edges with 4 La, and corners with 4 La. That count leaves out Rb.", "The relaxed crystal is itself among the listed phases, one built by analogy with a form of RbSm₃F₁₀.", "No moments survive from a start with parallel spins.", "The band gap is indirect, from X to Γ. The least direct gap lies at Γ."]}, "run_times": {"relaxation_and_ground_state": ["The learned potential PET-MAD, first guess at the structure, which DFT may not use (28 atoms): 10 s on 4 vCPUs (AMD EPYC).", "r²SCAN single point, 2 runs (28 atoms): 35 s (5×5×5 k-mesh) and 61 s (3×3×3 k-mesh, spin-polarised) on 4 vCPUs (Intel Xeon).", "r²SCAN relaxation (28 atoms, 3×3×3 k-mesh, 5 steps): 34 s on 4 vCPUs (Intel Xeon).", "r²SCAN single point with band energies (28 atoms, 3×3×3 k-mesh, bands at 22 k-points): 7 s on 16 vCPUs (Intel Xeon).", "r²SCAN single point with band energies (28 atoms, 3×3×3 k-mesh, bands at 11 k-points): 33 s on 4 vCPUs (Intel Xeon).", "Together these used 13 vCPU-minutes."]}}